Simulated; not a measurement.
{"material": "amorphous Si₅₃Zn₃₈B₉ oxide", "nominal_atomic_percent": {"B": 3.5, "O": 61.17, "Si": 20.58, "Zn": 14.76}, "how_its_cells_were_made": "The learned potential PET-MAD-S 1.6 cooled 6 melts of about 102 atoms (starting temperature 3700 to 4400 K) at 100 to 120 K/ps, with its pressure corrected to DFT's, to 45% of their starting temperature, and then to 300 K in a few ps. VASP, in r²SCAN+rVV10 without spin, then relaxed each glass's atoms and volume at 0 K. Springs kept the hot anions from pairing. So fast a quench leaves more disorder than a real glass has, and the composition may really crystallise or unmix.", "cell": "Number 6 of 6. One cell's values scatter about the glass's.", "atoms_in_the_cell": {"B": 4, "O": 63, "Si": 21, "Zn": 15}, "structure": {"method": "A learned potential's quench, last relaxed in r²SCAN+rVV10 by our DFT code.", "cubic_cell_side_angstrom": 11.223, "positions_angstrom": {"B": [[9.31, 1.34, 8.98], [2.04, 2.71, 3.06], [3.75, 9.51, 1.09], [4.9, 10.82, 10.57]], "O": [[4.92, 2.36, 9.01], [5.7, 0.89, 6.7], [0.1, 7.2, 4.33], [9.71, 2.4, 9.94], [8.14, 1.81, 8.15], [8.14, 11.1, 3.39], [7.87, 9.49, 5.33], [10.85, 5.83, 6.65], [6.47, 9.29, 3.07], [0.32, 3.37, 8.27], [3.94, 8.5, 4.76], [1.09, 7.94, 6.73], [2.83, 2.72, 1.96], [6.11, 1.31, 1.64], [6.06, 3.84, 2.65], [9.68, 7.01, 8.8], [5.59, 1.64, 4.15], [9.19, 8.69, 3.21], [10.53, 9.31, 8.13], [1.28, 8.21, 9.53], [0.15, 10.71, 10.71], [8.3, 6.24, 6.64], [10.49, 1.06, 8.07], [2.04, 6.36, 2.9], [0.82, 1.56, 6.06], [5.45, 9.23, 6.93], [10.73, 4.75, 10.6], [3.97, 2.78, 6.05], [10.31, 1.18, 4.05], [1.63, 1.49, 3.49], [8.16, 1.18, 5.62], [1.99, 5.76, 5.44], [9.34, 0.08, 1.0], [10.77, 3.25, 1.56], [5.87, 10.77, 9.62], [8.93, 0.16, 9.63], [3.16, 5.78, 9.35], [2.42, 1.38, 8.6], [10.86, 5.9, 1.86], [1.64, 4.74, 0.75], [0.91, 10.49, 4.48], [5.96, 7.08, 5.52], [5.69, 6.48, 2.28], [4.93, 9.86, 0.36], [3.75, 10.04, 2.34], [2.85, 8.71, 0.49], [4.06, 5.02, 3.76], [9.27, 4.55, 8.44], [1.7, 10.21, 7.85], [5.43, 5.29, 7.91], [9.77, 2.95, 6.36], [1.69, 3.83, 3.75], [3.59, 0.29, 5.31], [4.22, 4.72, 1.03], [7.03, 3.5, 6.39], [0.52, 8.41, 2.03], [9.36, 9.04, 10.52], [3.81, 7.17, 7.13], [7.9, 8.85, 8.23], [8.02, 2.39, 3.24], [3.88, 0.49, 10.6], [4.99, 7.55, 9.45], [2.93, 2.95, 10.61]], "Si": [[6.4, 2.3, 2.86], [2.93, 3.8, 0.74], [11.04, 2.3, 7.14], [7.95, 9.53, 3.69], [9.72, 10.62, 10.83], [4.36, 6.38, 8.48], [0.54, 6.95, 2.72], [0.03, 4.62, 0.92], [5.03, 5.06, 2.41], [4.71, 8.02, 6.11], [2.49, 5.23, 3.99], [0.59, 0.88, 4.54], [10.36, 3.8, 9.37], [8.7, 1.19, 4.08], [3.55, 1.82, 9.69], [8.21, 2.48, 6.62], [4.72, 1.49, 5.51], [9.32, 8.58, 8.94], [9.54, 5.92, 7.61], [0.89, 8.83, 8.08], [0.71, 6.68, 5.81]], "Zn": [[4.82, 3.57, 7.5], [2.64, 0.39, 6.94], [6.62, 10.62, 6.13], [9.83, 1.83, 1.01], [2.94, 10.07, 4.11], [5.71, 10.8, 2.14], [7.63, 7.99, 6.44], [5.33, 7.78, 3.51], [6.34, 1.12, 8.62], [0.91, 9.0, 0.17], [6.06, 8.96, 8.88], [6.6, 5.36, 6.31], [0.87, 0.25, 9.12], [3.0, 7.4, 10.31], [10.87, 9.35, 3.59]]}}, "density": {"method": "The volume that VASP's r²SCAN+rVV10 gave after the learned potential's quench.", "known_error": "It was 4% from the measured density (root mean square) in 45 oxide glasses and dense films.", "g_per_cm3": 3.08}, "thermal_conductivity": {"method": "Calculated by the harmonic theory of Allen and Feldman, in r²SCAN+rVV10 without spin, by our plane-wave PAW DFT code. That relaxed the cell's atoms again at its volume, to 0.003 eV/Å, and found its force constants by perturbation theory, at 500 eV and Γ. They were interpolated to 4×4×4 wavevectors, with the long-ranged forces of the Born charges. A mode's diffusivity sums its couplings to the others by the heat flux, and we gave that sum's delta function a Gaussian's standard deviation of 1.4 meV, which is four spacings of the lower half of the modes. The modes have Bose–Einstein statistics, and the structure is frozen at every temperature. Anharmonicity, the long free paths of sound waves, any electrons' heat and a film's interfaces are left out.", "known_error": "It usually reads low, and it failed its check on films. For about 55 bulk oxide glasses at room temperature, it gave a median 0.8 of the measured value, and 0.65 to 1.1 for eight in ten. About a quarter of those were measured as diffusivities, which we multiplied by our own heat capacities. For 19 oxide and nitride films the median was 0.8 too, but that range was 0.5 to 1.6, and it predicted the changes between one laboratory's films no better than assuming none. In–Zn and In–Ga–Zn oxides read 0.45 to 0.75, and no oxide of Hf or Zr could be checked. Other temperatures are nearly unchecked, and the cold values can be much lower still, as Si₃N₄'s was at 100 K.", "at_300_k_w_per_m_k": 0.553, "along_x_y_and_z_at_300_k_w_per_m_k": [0.501, 0.605, 0.553], "by_temperature_w_per_m_k": {"100 K": 0.316, "150 K": 0.41, "200 K": 0.473, "250 K": 0.519, "300 K": 0.553, "400 K": 0.602, "500 K": 0.633, "600 K": 0.653}}, "dielectric_response": {"method": "Perturbation theory in r²SCAN+rVV10 by our DFT code, on a shifted 2×2×2 mesh, with the ions' part from the harmonic modes at Γ. One soft mode can dominate that part in a cell.", "known_error": "These weren't themselves checked against measurements. In 356 oxide cells both constants were a median 2% above those of a method in VASP, whose static constant erred by about 25% against measured oxides. That one was 1.6 to 1.8 times too high for five of nine films with much La or Zr, and only 0.4 to 0.6 of the four highest measured constants, those of Nb₂O₅, SrTa₂O₆, LaLuO₃ and a bismuth borate.", "electronic_dielectric_constant": 2.51, "static_dielectric_constant": 5.89, "mean_born_charges_e": {"B": 2.25, "O": -1.66, "Si": 3.13, "Zn": 1.97}}, "run_times": ["r²SCAN+rVV10 relaxation, perturbation theory with a field and Allen–Feldman sums in our DFT code (103 atoms): 473 s on 16 vCPUs (AMD EPYC)."]}